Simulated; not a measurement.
{"formula": "Cs4Cd2PbSn", "space_group": "Amm2", "property": "band gap", "method": {"name": "HSE06, without phonons or spin–orbit coupling, but for the values that name the coupling", "program": "dft", "known_error": "In our tests on 27 semiconductors to which it gave under 1 eV, HSE06 missed the measured gap by 0.2 eV on average."}, "notes": ["The change that spin–orbit coupling makes to the gap is from HSE06 made self-consistent with it."], "values": {"band_gap_eV": 0.62, "gap_type": "direct", "valence_top_at": "Γ", "conduction_bottom_at": "Γ", "least_direct_gap_eV": 0.62, "band_gap_with_spin_orbit_eV": 0.62, "least_direct_gap_with_spin_orbit_eV": 0.62}, "structure": {"cell": {"a": 7.077, "b": 12.129, "c": 8.837}, "sites": [["Cs", "4d", 0, 0.1669, 0], ["Cs", "4e", 0.5, 0.1686, 0.2993], ["Cd", "4c", 0.2522, 0, 0.6533], ["Pb", "2a", 0, 0, 0.4038], ["Sn", "2b", 0.5, 0, 0.8971]], "relaxed_in": "r²SCAN", "starting_structure": "a calculated one from the Open Quantum Materials Database"}, "ground_state": {"method": "r²SCAN", "program": "dft", "energy_above_hull_meV_per_atom": 0, "band_gap_eV": 0.45, "band_gap_with_spin_orbit_eV": 0.45, "magnetic_order": "none"}, "notes_on_the_results": {"notes": ["The coupling changes the ground state's gap by at most a third, and on average narrows its direct gaps by under a third of the least one, so the bands are taken not to be inverted by it."]}, "run_times": {"this_property": ["HSE06 single point with band energies, 2 runs (8 atoms): 12 s (36 k-points, bands at 3 k-points) and 26 s (3×3×3 k-mesh, bands at 4 k-points) on 16 vCPUs.", "HSE06+SOC single point with band energies (8 atoms, 3×3×3 k-mesh, bands at 1 k-point): 70 s on 32 vCPUs (Intel Xeon).", "Together these used 47 vCPU-minutes."]}}